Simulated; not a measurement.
{"formula": "Ba2MgAg3Bi4", "space_group": "P-4m2", "property": "electric field gradients and quadrupole couplings", "method": {"name": "r²SCAN+rVV10", "program": "dft", "known_error": "In our tests on 74 crystals, 83 quadrupole couplings of various elements lay typically 10% from the measured ones, and within 25% four times in five, though small ones can be far off."}, "notes": ["The gradients are for atoms at rest. Vzz is the tensor's principal value of largest size. A coupling is the size of eQVzz/h, for the isotope's tabulated quadrupole moment Q (Stone, IAEA, INDC(NDS)-0833, 2021, and for Bi arXiv:2503.19488). A site's number counts its element's sites in the structure's order. The gradients are calculated with harder PAW data than usual, which can change the gradients at elements other than Bi by about a tenth.", "Spin–orbit coupling is left out, which can move the gradients at and beside Bi. In our tests it moved some heavy elements' by next to nothing, and Bi's in Bi₂Se₃ by over half."], "caution": "Some of these results are doubtful; see the notes after them.", "values": {"sites": {"Ba": {"Vzz_1e21_V_per_m2": 2.52, "asymmetry": 0.18, "isotope": "137Ba", "quadrupole_coupling_size_MHz": 14.4, "highest_NQR_line_MHz": 7.22}, "Mg": {"Vzz_1e21_V_per_m2": -0.29, "asymmetry": 0.0, "isotope": "25Mg", "quadrupole_coupling_size_MHz": 1.37, "highest_NQR_line_MHz": 0.412}, "Ag1": {"Vzz_1e21_V_per_m2": -1.04, "asymmetry": 0.0}, "Ag2": {"Vzz_1e21_V_per_m2": -3.55, "asymmetry": 0.09}, "Bi1": {"Vzz_1e21_V_per_m2": -63.9, "asymmetry": 0.0, "Vzz_axis": "along c", "isotope": "209Bi", "quadrupole_coupling_size_MHz": 652, "highest_NQR_line_MHz": 109}, "Bi2": {"Vzz_1e21_V_per_m2": -62.2, "asymmetry": 0.0, "Vzz_axis": "along c", "isotope": "209Bi", "quadrupole_coupling_size_MHz": 635, "highest_NQR_line_MHz": 106}, "Bi3": {"Vzz_1e21_V_per_m2": 14.4, "asymmetry": 0.85, "Vzz_axis": "along c (towards a neighbouring Ag)", "isotope": "209Bi", "quadrupole_coupling_size_MHz": 147, "highest_NQR_line_MHz": 23.0}}}, "structure": {"cell": {"a": 4.925, "c": 12.104}, "sites": [["Ba", "2g", 0, 0.5, 0.2562], ["Mg", "1a", 0, 0, 0], ["Ag", "1b", 0.5, 0.5, 0], ["Ag", "2g", 0, 0.5, 0.6326], ["Bi", "1c", 0.5, 0.5, 0.5], ["Bi", "1d", 0, 0, 0.5], ["Bi", "2g", 0, 0.5, 0.8641]], "relaxed_in": "r²SCAN+rVV10", "starting_structure": "a calculated one from the Alexandria database"}, "ground_state": {"method": "r²SCAN+rVV10", "program": "dft", "energy_above_hull_meV_per_atom": 23, "magnetic_order": "none"}, "notes_on_the_results": {"notes": ["By Löwdin's projections, Bi1's p orbital along the axis of Vzz holds 1.40 electrons, and the two across it 1.08 each on average; Bi2's p orbital along the axis of Vzz holds 1.39 electrons, and the two across it 1.09 each on average; Bi3's p orbital along the axis of Vzz holds 1.39 electrons, and the two across it 1.44 each on average. These counts move charge from anions to cations, so they compare only between sites with like neighbours, and to about 0.03 electron. In our tests such counts followed large changes of a gradient, but not always those of about 10%.", "At Ba, Mg, Ag1 and Ag2, a coarser mesh of k-points may change the gradient by up to a quarter, or by 0.04 × 10²¹ V/m² where it is small.", "Where the asymmetry is near 1, Vzz's sign and axis say little."]}, "run_times": {"this_property": ["r²SCAN+rVV10 single point with electric field gradients, 2 runs (10 atoms, 800 eV cutoff): 59 s (648 k-points) and 1.8 min (1,352 k-points) on 16 vCPUs (AMD EPYC).", "r²SCAN+rVV10 single point (10 atoms, 294 k-points): 50 s on 4 vCPUs (AMD EPYC).", "Together these used 47 vCPU-minutes."]}}